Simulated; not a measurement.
{"formula": "SrBiF7", "space_group": "P2_1/m", "property": "band gap under pressure", "method": {"name": "r²SCAN, from cells of slightly less and more volume with the shape and atoms relaxed, at 0 K", "program": "dft", "known_error": "In our tests of r²SCAN on nine mostly stiff crystals without moments, the gap's dE/d ln V was on average 1.0 eV from the measured one and its dE/dP 7 meV per GPa, though a soft crystal's error per GPa can be many times that."}, "notes": ["The slopes leave out spin–orbit coupling, which can change them.", "The remaining notes are on the crystal's structure and ground state.", "The gap of a halide in r²SCAN is typically 25 to 35% too narrow, by our tests."], "values": {"gap_slope_with_pressure_meV_per_GPa": 19.4, "gap_slope_with_log_volume_eV": -1.01, "least_direct_gap_slope_with_log_volume_eV": -1.01, "hydrostatic_bulk_modulus_GPa": 51.7}, "structure": {"cell": {"a": 4.922, "b": 7.392, "c": 6.813, "beta": 94.42}, "sites": [["Sr", "2e", 0.0373, 0.25, 0.3135], ["Bi", "2e", 0.4637, 0.25, 0.7824], ["F", "2e", 0.1445, 0.25, 0.9541], ["F", "2e", 0.5956, 0.25, 0.5014], ["F", "2e", 0.6415, 0.25, 0.068], ["F", "4f", 0.1884, 0.0728, 0.6334], ["F", "4f", 0.3121, 0.5202, 0.2051]], "relaxed_in": "r²SCAN", "starting_structure": "a guess, made by putting other elements into another crystal's structure, and relaxing or resizing it with learned potentials"}, "ground_state": {"method": "r²SCAN", "program": "dft", "energy_above_hull_meV_per_atom": 0, "band_gap_eV": 2.82, "band_gap_with_spin_orbit_eV": 2.86, "magnetic_order": "none"}, "notes_on_the_results": {"notes": ["With 2% less and more volume (steps of 0.02 in ln V), and the shape and atoms relaxed, the pressure changes by +1.09 and −0.98 GPa, which is a bulk modulus of 51.7 GPa. Each 1% of volume changes a by 0.46%, b by 0.22% and c by 0.32%, and the angles too.", "The r²SCAN gap changes by +21 meV when squeezed and by −19 meV when stretched, so dE/d ln V is −1.01 eV and dE/dP is 19.4 meV per GPa.", "The gap stays direct, so the least direct gap has nearly the same slope."]}, "run_times": {"this_property": ["r²SCAN relaxation in a fixed cell, 7 runs (18 atoms, 168 k-points): from 14 s (2 steps) to 34 s (5 steps) on 16 vCPUs (AMD EPYC), summing to 2.8 min.", "r²SCAN single point with band energies, 3 runs (18 atoms, 45 k-points, bands at 46 k-points): 7 to 9 s each on 16 vCPUs (AMD EPYC), summing to 24 s.", "Together these used 51 vCPU-minutes."]}}